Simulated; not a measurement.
{"formula": "Ba3CaSb2O9", "space_group": "C2/c", "property": "lattice thermal conductivity", "of": {"temperature_K": 300}, "method": {"name": "the phonons' Boltzmann equation by relaxation times, with three-phonon and isotope scattering, and wave-like tunnelling between branches, on forces from r²SCAN", "program": "The DFT code and phono3py 4.13, with our own scripts for the force constants", "known_error": "In our tests near 300 K, some in PBEsol, crystals that were too anharmonic for this method or had imaginary modes came out at 0.3 to 4 times the measured value."}, "notes": ["An element's sites are numbered in the order in which the structure lists them.", "The values leave out spin–orbit coupling.", "The remaining notes are on the crystal's structure and ground state.", "The gap in r²SCAN is typically 20 to 30% too narrow, by our tests."], "caution": "Some of these results are doubtful; see the notes after them.", "structure": {"cell": {"a": 6.023, "b": 10.402, "c": 14.898, "beta": 92.04}, "sites": [["Ba", "4e", 0, 0.0066, 0.25], ["Ba", "8f", 0.0094, 0.3331, 0.5917], ["Ca", "4a", 0, 0, 0], ["Sb", "8f", 0.0201, 0.3339, 0.1544], ["O", "4e", 0, 0.4803, 0.25], ["O", "8f", 0.0448, 0.1729, 0.0914], ["O", "8f", 0.1939, 0.4111, 0.4285], ["O", "8f", 0.2165, 0.2624, 0.2632], ["O", "8f", 0.2217, 0.0888, 0.8964]], "relaxed_in": "r²SCAN", "starting_structure": "a measured one from the Crystallography Open Database"}, "values": {"conductivity_W_per_m_K": null}, "ground_state": {"method": "r²SCAN", "program": "dft", "energy_above_hull_meV_per_atom": 0, "magnetic_order": "none"}, "notes_on_the_results": {"notes": ["The conductivity isn't settled, since the fitted force constants give imaginary phonons, among them one of 4i cm⁻¹ at Γ, with 91% of its kinetic energy on O (34% on O3 and 23% on O2), which may be the fit's error or a real instability.", "With the imaginary modes simply left out, phono3py gives 1.4 W/(m K) at 300 K, as a mean over directions, with principal values from 1.3 to 1.4. That is by relaxation times and tunnelling, and without four-phonon scattering. It may be far off, and counts as no value. In our test in DFT, five real crystals with modes of up to 110i cm⁻¹ came out at 0.3 to 1.9 times their measured conductivities.", "In its harmonic spectrum, by frozen waves, a mode at Γ or on the zone's boundary is too soft, beside the calculation's noise, to be sure of its frequency or that it's real."]}, "run_times": {"this_property": ["Drawing of randomly displaced supercells: 3 s on 4 vCPUs (AMD EPYC).", "r²SCAN single point, 74 runs: from 9 s (90 atoms, 2 k-points) to 55 s (150 atoms, 6 k-points) on 16 vCPUs, summing to 26 min.", "r²SCAN DFPT permittivity and Born charges with their ground state (30 atoms, 24 k-points, further k-points of its own for the field's response): 40 s on 16 vCPUs (AMD EPYC).", "phono3py, harmonic phonons, after a fit of force constants to given forces (30 atoms, 210 q-points): 4.8 min on 16 vCPUs (AMD EPYC).", "phono3py, phonon Boltzmann transport by relaxation times with three-phonon scattering, after a fit of force constants to given forces (30 atoms, 210 q-points): 9.5 min on 16 vCPUs (AMD EPYC).", "Together these used 11 vCPU-hours."]}}